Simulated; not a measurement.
{"formula": "Bi2SnS4", "space_group": "Pnma", "property": "effective masses", "method": {"name": "r²SCAN+rVV10 without spin–orbit coupling or phonons, as the bare bands' conductivity masses, averaged over each edge's carriers at 300 K", "program": "The DFT code and BoltzTraP2 26.3.1", "known_error": "Without spin–orbit coupling, masses in compounds of Tl, Pb, Bi, Po or At can be far off, and in our tests on two lead chalcogenides were about four times the measured ones or more."}, "notes": ["A carrier's mass is the harmonic mean over directions.", "The distance to the next band is the least at one k-point, among the states within 0.1 eV of the edge.", "Spin–orbit coupling on its heavy atoms can change the masses markedly.", "Coordinates of k are in the reciprocal axes of the conventional cell.", "The remaining notes are on the crystal's structure and ground state.", "The ground state's band edges weren't searched for again with spin–orbit coupling, so its gap with that may be too wide. The ground state's two gaps alone don't show whether spin–orbit coupling has inverted the bands.", "Without spin–orbit coupling, the gap in r²SCAN+rVV10 of a compound of Pb, Bi or Po can be far wider than the real one, as it is in PbTe and Bi₂Te₃.", "With spin–orbit coupling a gap in r²SCAN+rVV10 is usually too narrow, unless the bands are inverted, so it needn't be nearer the real one than the gap without."], "caution": "Some of these results are doubtful; see the notes after them.", "structure": {"cell": {"a": 11.884, "b": 4.042, "c": 14.425}, "sites": [["Bi", "4c", 0.0694, 0.25, 0.1069], ["Bi", "4c", 0.0949, 0.25, 0.5977], ["Sn", "4c", 0.2345, 0.25, 0.8428], ["S", "4c", 0.0221, 0.25, 0.7872], ["S", "4c", 0.0548, 0.25, 0.4069], ["S", "4c", 0.2614, 0.25, 0.2058], ["S", "4c", 0.3441, 0.25, 0.4839]], "relaxed_in": "r²SCAN+rVV10", "starting_structure": "a guess, made by putting other elements into another crystal's structure, and relaxing or resizing it with learned potentials"}, "values": {"electron_mass_mₑ": 0.28, "electron_masses_by_direction_mₑ": {"along b": 0.22, "along c": 0.26, "along a": 0.42}, "electron_density_of_states_mass_mₑ": 0.43, "effective_density_of_conduction_states_at_300_K_per_cm3": 7.1e+18, "conduction_bottom_at": "near k = (0.39, 0, 0)", "distance_to_the_next_conduction_band_eV": 0.0, "hole_mass_mₑ": 0.55, "hole_masses_by_direction_mₑ": {"along b": 0.25, "along c": 1.2, "along a": 1.7}, "hole_density_of_states_mass_mₑ": 1.3, "effective_density_of_valence_states_at_300_K_per_cm3": 3.7e+19, "valence_top_at": "near k = (0, 0, 0.32)", "distance_to_the_next_valence_band_eV": 0.0}, "ground_state": {"method": "r²SCAN+rVV10", "program": "dft", "energy_above_hull_meV_per_atom": 21, "magnetic_order": "none"}, "notes_on_the_results": {"notes": ["Spin–orbit coupling may invert these bands, which would make these masses false.", "The remaining notes are on the crystal's structure and ground state.", "Learned potentials relaxed some other structures of this formula and put them higher, and DFT didn't calculate them, so one may still be lower."]}, "run_times": {"this_property": ["r²SCAN+rVV10 single point with band energies, 7 runs (28 atoms, 40 k-points): from 13 s (bands at 2 k-points) to 75 s (bands at 320 k-points) on 16 vCPUs (AMD EPYC), summing to 5.4 min.", "BoltzTraP2, band interpolation and Boltzmann transport (28 atoms, 6 bands, 619 irreducible k-points): 8 s on 4 vCPUs (AMD EPYC).", "Together these used 87 vCPU-minutes."]}}